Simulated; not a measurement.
{"formula": "ErNbO4", "space_group": "C2/c", "property": "quasiparticle band gap", "method": {"name": "G₀W₀ from r²SCAN, without phonons or spin–orbit coupling", "program": "our DFT code", "known_error": "In our tests on 47 oxides of early transition metals, G₀W₀ from r²SCAN was nearly always too wide: by 0.3 eV on average against ten band gaps, and by 1.2 against 37 edges of absorption. With Ti, V or Cr that is probably partly because our basis is incomplete."}, "notes": ["The 4f electrons of Er are held in the core, so this is the gap between the other bands, and any 4f level inside it is missed. There is no harder PAW file with that core, so every run has the usual one for Er.", "Excitons absorb light below this gap: by some tens of meV in a covalent semiconductor, by up to several tenths of an eV in an oxide, and by 1 to 4 eV where molecular ions or separate groups, such as NO₂⁻ or VO₄³⁻, hold them.", "Our DFT code gives the quasiparticle levels, and our own scripts extrapolate them in plane waves and k-points and interpolate them onto a denser mesh of k-points.", "Coordinates of k are in the reciprocal axes of the conventional cell.", "The remaining notes are on the crystal's structure and ground state.", "Er is calculated as trivalent, with its 4f electrons held in the core, so their moment and levels are left out. Its PAW file is pslibrary's, regenerated with an added f projector that was set by agreement with VASP."], "structure": {"cell": {"a": 7.037, "b": 10.872, "c": 5.067, "beta": 132.05}, "sites": [["Er", "4e", 0, 0.1282, 0.25], ["Nb", "4e", 0, 0.6092, 0.25], ["O", "8f", 0.1633, 0.2884, 0.6624], ["O", "8f", 0.2508, 0.0322, 0.7951]], "relaxed_in": "r²SCAN", "starting_structure": "a calculated one from the Materials Project"}, "values": {"band_gap_eV": 5.77, "gap_type": "indirect", "valence_top_at": "Γ", "conduction_bottom_at": "near k = (0.1, 0, 0.4)", "least_direct_gap_eV": 5.92, "least_direct_gap_at": "zone-boundary point k = (0, 1, 0)", "numerical_error_eV": 0.07, "quasiparticle_weight_at_valence_top": 0.77, "quasiparticle_weight_at_conduction_bottom": 0.8, "gap_between_the_same_states_in_r²SCAN_eV": 4.13, "gap_between_the_same_states_with_bare_exchange_eV": 14.8}, "ground_state": {"method": "r²SCAN", "program": "our DFT code", "energy_above_hull_meV_per_atom": 0, "band_gap_eV": 4.13, "magnetic_order_without_4f_moments": "none"}, "notes_on_the_results": {"notes": ["On 32 k-points, with the screening and the empty bands cut off at 100 eV, G₀W₀'s gap is an unconverged 5.52 eV. Extrapolating the mesh, from 16 and 32 points, changes that by 0.00 eV. Extrapolating the basis, by runs with harder PAW files and cutoffs of up to 260 eV on a coarser mesh, and by a remainder that is fitted to higher cutoffs in small cells, changes it by +0.24 eV. An edge lies between the mesh's points, where the correction is interpolated. The numerical error is about ±0.07 eV, mostly from the basis."]}, "run_times": {"this_property": ["Our DFT code, G₀W₀@r²SCAN quasiparticle energies with their ground state, 5 runs (12 atoms): from 8 s (6 k-points, 375 bands, 100 eV screening cutoff) to 41 s (32 k-points, 375 bands, 100 eV screening cutoff) on 4 vCPUs (AMD EPYC), summing to 1.8 min.", "Our DFT code, G₀W₀@r²SCAN quasiparticle energies with their ground state (12 atoms, 6 k-points, 1,418 bands, 260 eV screening cutoff): 26 s on 16 vCPUs (AMD EPYC).", "Our DFT code, r²SCAN single point with band energies (12 atoms, 75 k-points, bands at 14 k-points): 7 s on 4 vCPUs (AMD EPYC).", "Together these used 15 vCPU-minutes."]}}